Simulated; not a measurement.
{"formula": "LiCdBO3", "space_group": "P-6", "property": "relaxed structure and formation energy", "method": {"name": "r²SCAN", "program": "dft", "known_error": "On oxides and halides in our tests, it missed measured formation enthalpies by 0.07 eV per atom and volumes by 1% on average. Its competing phases and elements may have used any of our builds. Put on one zero, their energies agreed within 0.13 meV per atom in nine of ten, but about one magnetic run in fifty ended in another state."}, "notes": ["A learned potential took the relaxation's first steps, and DFT finished it. No distortion of lower symmetry was looked for, except any that an order of spins or orbitals brings, so the crystal may be unstable against one.", "The hull is built from a list of measured and predicted phases of these elements, in the same method. Most of those were relaxed by a learned potential and then loosely by DFT, which in a few left the potential's cell as it was.", "A label such as B1 counts that element's sites, in the structure's order.", "The formation energy is relative to bcc Li, hcp Cd, α-rhombohedral B and O₂ molecules.", "The gap in r²SCAN is typically 20 to 30% too narrow, by our tests."], "values": {"formation_energy_eV_per_atom": -2.146, "energy_above_hull_meV_per_atom": 0, "cohesive_energy_eV_per_atom": 5.04, "band_gap_eV": 2.74, "gap_is_direct": false, "least_direct_gap_eV": 3.05, "density_g_per_cm3": 4.56, "volume_Å3_per_atom": 10.82, "magnetic_order": "none", "dimensions_of_bonding": 3, "is_polar": false, "nearest_neighbours_Å": {"B–O": 1.38, "Li–O": 1.92, "Cd–O": 2.22}, "neighbours": {"Li": "4 O (1 at 1.92, 1 at 1.93 and 2 at 1.99 Å) [LiO₄ tetrahedron, angles 104 to 112°]", "Cd": "5 O (1 at 2.22 and 4 at 2.28 Å) [CdO₅ square pyramid]", "B1, B2 and B3": "3 O at 1.38 Å", "O1 and O2": "1 B at 1.38 Å, 1 Li at 1.92 to 1.93 Å and 2 Cd at 2.28 Å", "O3": "1 B at 1.38 Å, 2 Li at 1.99 Å and 1 Cd at 2.22 Å"}, "shortest_distances_of_other_pairs_Å": {"Li–Cd": 3.2, "Li–Li": 3.25, "Cd–Cd": 3.25}, "lowest_mixture_of_other_formulas": [{"formula": "LiBO2", "space_group": "I-42d", "share_of_atoms": 0.667, "formation_energy_eV_per_atom": -2.562, "structure_is_from": "the Materials Project"}, {"formula": "CdO", "space_group": "Fm-3m", "share_of_atoms": 0.333, "formation_energy_eV_per_atom": -1.257, "structure_is_from": "the Materials Project"}], "energy_above_that_mixture_meV_per_atom": -19}, "measured": ["Measured at an unlisted temperature: a = 8.309 Å and c = 3.259 Å (Doklady Akademii Nauk SSSR 238, 1340, 1978; COD 1530140). The relaxed volume is 0.1% smaller. In the measured cell, the relaxed fractional coordinates put every atom within 0.10 Å of its measured place.", "Measured: density 4.5 g/cm³ (hexagonal, single crystal).", "Measured: volume 10.88 Å³/atom (diffraction).", "Measured: volume 10.83 Å³/atom (diffraction)."], "structure": {"cell": {"a": 8.312, "c": 3.255}, "sites": [["Li", "3j", 0.3832, 0.0413, 0], ["Cd", "3k", 0.0302, 0.7027, 0.5], ["B", "1a", 0, 0, 0], ["B", "1c", "1/3", "2/3", 0], ["B", "1f", "2/3", "1/3", 0.5], ["O", "3j", 0.1915, 0.1055, 0], ["O", "3j", 0.2276, 0.4755, 0], ["O", "3k", 0.5402, 0.1446, 0.5]], "relaxed_in": "r²SCAN", "before_relaxation": {"source": "a measured one from the Crystallography Open Database", "space_group": "P-6", "cell": {"a": 8.309, "c": 3.259}, "sites": [["Li", "3j", 0.3737, 0.0443, 0], ["Cd", "3k", 0.0318, 0.7013, 0.5], ["B", "1a", 0, 0, 0], ["B", "1c", "1/3", "2/3", 0], ["B", "1f", "2/3", "1/3", 0.5], ["O", "3j", 0.1917, 0.1053, 0], ["O", "3j", 0.2287, 0.4773, 0], ["O", "3k", 0.5377, 0.1443, 0.5]]}}, "notes_on_the_results": {"notes": ["Through its 4 O, Li shares corners with 2 Li (Li–O–Li 110°), 6 Cd and 4 B. Through its 5 O, Cd shares edges with 2 Cd, and corners with 6 Li and 5 B. Through their 3 O, B1 and B2 each share corners with 3 Li and 6 Cd. Through its 3 O, B3 shares corners with 6 Li and 3 Cd.", "Another structure of this formula, a measured one (COD 1511020) in space group P-1, lies 2 meV per atom above the crystal, which counts as a tie, and has nearly the same volume.", "The relaxed crystal is itself among the listed phases, one from the Materials Project, and the Materials Project or the COD lists a sample in its space group.", "No moments survive from a start with parallel spins.", "The band gap is indirect, from A to Γ. The least direct gap lies at Γ."]}, "run_times": {"relaxation_and_ground_state": ["r²SCAN single point, 2 runs (18 atoms): 11 s (63 k-points, spin-polarised) and 18 s (300 k-points) on 4 vCPUs (Intel Xeon 6975P-C).", "r²SCAN relaxation (18 atoms, 63 k-points, 5 steps): 19 s on 4 vCPUs (Intel Xeon 6975P-C).", "r²SCAN single point with band energies, 3 runs (18 atoms, 63 k-points): from 7 s (bands at 12 k-points) to 19 s (bands at 67 k-points) on 4 vCPUs, summing to 35 s.", "Together these used 5.5 vCPU-minutes."]}}